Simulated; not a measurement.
{"formula": "MgPdCuAu", "space_group": "F-43m", "property": "Mössbauer parameters", "of": {"nucleus": "197Au"}, "method": {"name": "r²SCAN", "program": "dft", "known_error": "In our tests on ten salts, and no alloy, its splittings missed the measured ones by 0.4 mm/s on average, and by as much where they were small."}, "notes": ["The parameters are for atoms at rest. They are calculated with harder PAW data than usual. Velocities are for the γ ray of 77.3 keV.", "The line was fitted to shifts from −1.47 to +2.45 mm/s, so one outside that range may be further off.", "The values leave out spin–orbit coupling."], "values": {"sites": {"Au": {"isomer_shift_mm_per_s": null, "quadrupole_splitting_mm_per_s": 0}}}, "structure": {"cell": {"a": 6.213}, "sites": [["Mg", "4a", 0, 0, 0], ["Pd", "4c", 0.25, 0.25, 0.25], ["Cu", "4b", 0.5, 0.5, 0.5], ["Au", "4d", 0.75, 0.75, 0.75]], "relaxed_in": "r²SCAN", "starting_structure": "a calculated one from the Alexandria database"}, "ground_state": {"method": "r²SCAN", "program": "dft", "energy_above_hull_meV_per_atom": 44, "magnetic_order": "none"}, "notes_on_the_results": {"notes": ["At Au the isomer shift comes out as +3.06 mm/s.", "By Löwdin's projections, Au's d orbitals hold 9.80 electrons. These counts move charge from anions to cations, so they compare only between sites with like neighbours, and to about 0.03 electron.", "The isomer shift is against a source in Pt, from the density at the nucleus by a straight line that is fitted to the measured shifts of 12 sites. It misses those by nearly a fifth of their range, so the shift isn't given as a value."]}, "run_times": {"this_property": ["r²SCAN single point with electric field gradients, 2 runs (4 atoms, 800 eV cutoff): 88 s (19×19×19 k-mesh) and 1.7 min (26×26×26 k-mesh) on 4 vCPUs (Intel Xeon).", "r²SCAN single point (4 atoms, 15×15×15 k-mesh): 18 s on 4 vCPUs (Intel Xeon).", "Together these used 14 vCPU-minutes."]}}